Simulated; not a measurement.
{"formula": "PbAlO(BO3)", "space_group": "Pnma", "property": "relaxed structure and ground state", "method": {"name": "rVV10", "program": "VASP 6.6.1", "in_general": "The crystal is relaxed with density functional theory in VASP, a plane-wave PAW code, using rVV10, a nonlocal van der Waals functional, with spin. DFT starts from a learned potential's guess (PET-MAD or PET-OMat) where that lies near the starting structure, and from the starting structure too where the guess goes far. A few collinear magnetic orders are tried wherever a moment survives, and the relaxation keeps the starting symmetry unless such an order lowers it. All this is at 0 K, for perfectly ordered crystals, without zero-point energy, spin–orbit coupling or a Hubbard U. VASP gives the energies, forces and stresses, and our own optimiser moves the atoms and the cell, with the stress corrected for the finite cutoff.", "caveats": ["Spin–orbit coupling, which is left out, may narrow this gap. In our tests on 186 insulators with lead, pooled over methods from PBE and r²SCAN to hybrids and G₀W₀, it took 0.3 eV off the gap in the median, and up to 1.4."]}, "structure": {"cell": {"a": 6.825, "b": 5.821, "c": 8.312}, "sites": [["Pb", "4c", 0.0416, 0.25, 0.3601], ["Al", "4a", 0, 0, 0], ["B", "4c", 0.2719, 0.25, 0.7566], ["O", "4c", 0.1732, 0.25, 0.9031], ["O", "4c", 0.396, 0.25, 0.3944], ["O", "8d", 0.1766, 0.5438, 0.1833]], "relaxed_in": "rVV10", "starting_structure": "a measured one from the Crystallography Open Database", "before_relaxation": {"space_group": "Pnma", "cell": {"a": 6.921, "b": 5.713, "c": 8.021}, "sites": [["Pb", "4c", 0.0623, 0.25, 0.3619], ["Al", "4a", 0, 0, 0], ["B", "4c", 0.2701, 0.25, 0.7585], ["O", "4c", 0.1669, 0.25, 0.9039], ["O", "4c", 0.4002, 0.25, 0.3885], ["O", "8d", 0.1722, 0.5436, 0.1844]]}}, "values": {"volume_Å3_per_atom": 11.79, "density_g_per_cm3": 6.22, "formation_energy_eV_per_atom": -2.477, "band_gap_eV": 2.65, "least_direct_gap_eV": 2.8, "magnetic_order": "none"}, "measured": ["Measured at an unlisted temperature: a = 6.921 Å, b = 5.713 Å and c = 8.021 Å (Park et al., Solid State Sciences 5, 565, 2003; COD 1533961). The relaxed volume is 4.1% larger. In the measured cell, the relaxed fractional coordinates put every atom within 0.15 Å of its measured place."], "notes_on_the_results": {"notes": ["Relaxed PbAlO(BO₃): space group Pnma, 28 atoms in the primitive cell, 11.79 Å³ per atom, 6.22 g/cm³", "Neighbours: Pb has 4 O (1 at 2.34 and 3 at 2.44 Å) [PbO₄, all to one side, with angles of 67, 72, 89 and 122°]. Al has 6 O (2 at 1.84, 2 at 1.96 and 2 at 2.04 Å) [AlO₆ octahedron, uneven bonds, angles 81 to 99°]. B has 3 O at 1.39 Å. O1 has 1 B at 1.39 Å and 2 Al at 2.04 Å. O2 has 2 Al at 1.84 Å (104° apart) and 2 Pb at 2.34 and 2.44 Å. O3 has 1 B at 1.39 Å, 1 Al at 1.96 Å (B–O–Al 127°) and 1 Pb at 2.44 Å. The shortest Al–Al distance is 2.91 Å, Pb–Al 3.34 Å and Pb–Pb 3.77 Å.", "Formation energy: −2.477 eV per atom, from fcc Pb (space group Fm-3m), fcc Al (space group Fm-3m), α-rhombohedral B (space group R-3m) and O₂ molecules.", "Magnetism: no moments survive from a start with parallel spins.", "Band gap (rVV10): 2.65 eV, indirect, from Γ to a point near k = (0, 0.25, 0.25). The least direct gap is 2.80 eV, at a point near k = (0.03, 0.12, 0.04). Spin–orbit coupling, which is left out, may narrow this gap. In our tests on 186 insulators with lead, pooled over methods from PBE and r²SCAN to hybrids and G₀W₀, it took 0.3 eV off the gap in the median, and up to 1.4. Here k is in the reciprocal axes of the conventional cell."]}, "run_times": {"this_calculation": ["VASP, rVV10 single point, 2 runs (28 atoms): 2.6 min (72 k-points) and 2.7 min (16 k-points, spin-polarised, light settings) on 32 vCPUs (AMD EPYC).", "The learned potential PET-OMat, finite-difference Hessian to precondition DFT's relaxation (28 atoms): 10 s on 4 vCPUs (AMD EPYC).", "VASP, rVV10 relaxation (28 atoms, 16 k-points, 5 steps): 4.9 min on 32 vCPUs (Intel Xeon).", "VASP, rVV10 single point with band energies (28 atoms, 36 k-points, bands at 83 k-points): 4.7 min on 32 vCPUs (AMD EPYC).", "Together these used 8.0 vCPU-hours."]}}